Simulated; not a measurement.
{"formula": "Cu3Ag", "space_group": "I4/mmm", "property": "optical response and colour of a metal", "method": {"name": "r²SCAN", "program": "dft", "known_error": "In our tests on 21 metals, its reflectance near 633 nm missed the measured one by 4 percentage points in the median, but by 19 to 28 in copper, TiN and AuAl₂, and in an earlier test by 38 in VN."}, "notes": ["The spectrum is that of independent particles, without local fields or spin–orbit coupling. The free electrons' damping isn't calculated, but taken as 0.1 eV. The transitions between bands are smeared by 0.1 eV, and their lifetimes, which would smooth peaks and dips, are left out.", "A reflectance is a flat surface's at normal incidence, and the colour is that of its mirror reflection in daylight. They and ε are means over polarisations. The film is free-standing and has that mean ε, and the sunlight is AM1.5G. The sphere is far smaller than the wavelength, and a value for a range is a mean over photon energy.", "r²SCAN puts the filled d bands of Cu and Ag too high, so any transitions from them begin too low, in a true metal by some tenths of an eV.", "The lowest plasmon is taken as the first energy at which ε₁ rises through zero with an ε₂ under 2, or under 5 if that zero is sharp. The strongest peak of energy loss can lie far higher. Over 8 eV ε₁ often grazes zero, so the plasmon can be many eV wide, and another zero could have counted. Its energy hasn't been tested against measurement."], "caution": "The crystal's structure or ground state is in some doubt; see the notes after the results.", "structure": {"cell": {"a": 3.722, "c": 7.471}, "sites": [["Cu", "2a", 0, 0, 0], ["Cu", "4d", 0, 0.5, 0.25], ["Ag", "2b", 0, 0, 0.5]], "relaxed_in": "r²SCAN", "starting_structure": "a calculated one from the Open Quantum Materials Database"}, "values": {"unscreened_plasma_energy_of_free_electrons_eV": 9.0, "least_unscreened_plasma_energy_over_polarisations_eV": 8.92, "polarisation_of_plasmon_and_onset": "none, as they are those of the mean ε", "lowest_plasmon_eV": 8.98, "interband_onset_eV": null, "reflectance_percent": {"450 nm": 56, "550 nm": 67, "633 nm": 75, "650 nm": 79}, "permittivity_at_633_nm": {"ε1": -10, "ε2": 6.0}, "interband_ε2": {"0.5 eV": 6.1, "0.75 eV": 1.6, "1 eV": 0.6, "1.25 eV": 0.26, "1.5 eV": 0.14, "2 eV": 5.5, "3 eV": 6.0, "5 eV": 5.1}, "plasmonic_quality_−ε1/ε2_at_633_nm": 1.7, "colour_CIELAB": {"L*": 86, "a*": 1, "b*": 10, "C*": 10}, "sunlight_absorbed_by_an_opaque_piece_percent": 18, "daylight_through_a_10_nm_film_percent": 44, "width_of_hyperbolic_range_eV": 0.0, "absorption_of_a_small_sphere_in_water_um2_per_um3": {"400 to 700 nm": 31, "700 to 1350 nm": 0.71}, "mean_interband_ε2_from_800_to_2500_nm": 1.2}, "ground_state": {"method": "r²SCAN", "program": "dft", "energy_above_hull_meV_per_atom": 102, "magnetic_order": "none"}, "notes_on_the_results": {"notes": ["The free electrons' plasma energy is 9.00 eV (8.9 across c and 9.2 along c). With the transitions between bands, the lowest plasmon lies at 8.98 eV, where the mean ε₁ rises through zero and ε₂, with the free electrons' part, is 1.9.", "Up to 8 eV, the mean ε₂ of the transitions between bands has a local peak of 7.0 at 4.3 eV. It is already over 1 at 0.3 eV, the lowest energy that is looked at, so no onset is given. But it falls under 1 higher up. Counting only energies below 5 eV, it stays there longest from 0.87 eV, and that stretch ends at 1.74 eV. A clear window, in which it stays under 1 just above the plasmon, is looked for only where the plasmon lies under 5 eV.", "The absorption of a small sphere of it in water has no strong, clear peak between 0.5 and 5 eV, but rises to 102 μm² per μm³ by 5 eV. The sphere's plasmon needs ε₁ near −3.5 and a small ε₂.", "The remaining notes are on the crystal's structure and ground state.", "Another structure of this formula, one from OQMD in space group P4/nmm, lies 44 meV per atom below the crystal."]}, "run_times": {"this_property": ["r²SCAN single point with independent-particle optics (4 atoms, 1,024 k-points, 58 bands, k·p interpolation between the k-points): 77 s on 4 vCPUs (Intel Xeon)."]}}